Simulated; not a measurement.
{"what": "The least recoil energy that knocks SiO off a surface, as in sputtering and in the ion step of plasma atomic layer etching", "surface": "Si₀.₅Ge₀.₅(100)-(2×1), with one H on each dimer atom, then modified (added O: 4 in the cell, or 3.3 per nm²)", "kick": "It's given to the group SiO, led by its Si, with ligands that it shared with its neighbours, along the outward normal. All its atoms get the same velocity, whereas a real collision usually hits one. Of a recoil of the Si alone, only 64% would be the motion of the group as a whole, so its threshold could be quite different.", "series": "Other records change the material, its ending, the modifier, its coverage, the kicked atoms or the angle.", "method": "Born–Oppenheimer molecular dynamics in plane-wave PAW DFT, with r²SCAN in VASP, a cutoff of 400 eV and no dipole correction. It has a shifted 2×2 mesh, Gaussian smearing of 0.08 eV, whose free energy it follows, and the PAW files Ge, H, O and Si.", "search": "The kicked atoms are given one common velocity, and the rest start still, at 0 K. Velocity Verlet moves them on VASP's forces, with no thermostat and a time step that keeps each move under about 0.1 Å. As bonds stretch, the electrons are solved again from spin-polarised starts, and a lower state is taken. A trial near the threshold then goes back to about where that state became the lower. The energy that it still gains is added to the outward motion of the kicked atoms and their ligands. A trial ends once the leading atom has turned back, or has come clear, with whatever it carries, by 2.5 Å more than the covalent radii's sum and at least 4 Å, or by 0.8 Å less once it's over the whole slab and pulled by under 0.2 eV/Å. One that does neither in 1.6 ps or 700 steps, or that nears the slab's next image, counts as not leaving. One that is clear counts as leaving if it has energy to spare. That is its kinetic energy along the normal, less the binding that remains and the numerical drift of the total energy, of which a hot molecule, or one with atoms that weren't kicked, is charged only its rise's share. The binding comes from the slab and the fragment calculated apart, each neutral and as it stands. Kicks are tried until one that takes it off and one that doesn't lie within 6%. That assumes that a stronger kick never does less, which can fail where the atom runs into others or can take them with it. Where that seemed likely, a weaker kick was tried too.", "limits": "This is one site and one direction, and counts only the first flight. What leaves is taken to be neutral, and the electrons stay in their lowest state that was found. Their total spin is free to change, which a real flight may be too quick for, and would then cost more. There are no vibrations, which would spread the threshold, and no spin–orbit coupling, which would lower it for a heavy open-shell atom. It isn't the ion energy at which sputtering begins, since an ion passes on only part of its energy, and that has to be turned outwards.", "check_against_measurements": "Three thresholds in r²SCAN were checked against electron-beam damage. A threshold's largest part is the energy to free an atom, which was checked by 24 elements' cohesive energies, without zero-point or spin–orbit terms. In r²SCAN those are a mean of 0.36 eV (6%) off, and the differences between elements 0.51 eV (25%), of which 94% have the right sign. The three thresholds meet the marks that were set beforehand, and those differences miss theirs, of 20%. Neither check has a surface of this sort, so it's unchecked.", "slab": "Ge₂₈H₂₄O₄Si₂₈, over 122 Å². The slab was cut from the bulk crystal, with 7 atomic layers and an H-capped back. The lowest 2 layers and their H are held. Of the surface before its modification: The alloy is one random arrangement, with each layer half Ge and every dimer Si–Ge, whereas Ge gathers at a real face. The modified layer is the lowest, in r²SCAN+rVV10 in our DFT code, of those that learned potentials proposed after 4,592 trial structures. A plasma leaves a layer that is less ordered, and often thicker. Its lattice is r²SCAN+rVV10's, from our DFT code. Its free atoms were relaxed in r²SCAN in VASP, to a largest force of 0.03 eV/Å.", "threshold_in_r²SCAN": {"eV": 14.4, "between_eV": [14.01, 14.81], "found": "as the middle of those two kicks, to within 2.8%", "the_Si_leaves_just_above_it_as": "SiO", "ratio_to_the_frozen_removal_energy": 1.86}, "the_kicked_atoms": {"about": "In r²SCAN, before the kick. Bonds are judged by distance, up to 1.25 times the covalent radii's sum, but none is counted between a compound's cations, and only one for an H on a non-metal. Bader's charges scatter by about 0.1 e between like atoms, and divide a bond between the host's own atoms unreliably.", "kicked_mass_Da": 44.1, "depth_of_the_Si_under_the_highest_atom_Å": 3.54, "bonds_to_the_rest_Å": {"Si–Ge": [2.36, 2.37, 2.38], "O–Si": [1.62]}, "bonds_within_the_group_Å": {"Si–O": [1.64]}, "in_the_way": "Going straight, a kicked O would pass 1.27 Å from Si 70. They're 1.62 Å apart at rest, and their covalent radii sum to 1.77. So it probably has to squeeze past, and the threshold may not be a measure of its bonds alone.", "Bader_charges_e": {"the_kicked_Si": 1.21, "the_whole_group": -0.43, "mean_of_the_atoms_that_hold_it": {"Ge": -0.19, "Si": 2.39}}, "the_slab's_gap_on_these_k_points_eV": 1.84}, "frozen_removal_energy": {"about": "The energy to take the kicked atoms far away with every atom frozen, theirs and the slab's, as single points on the r²SCAN structure. The slab and the free atoms are each neutral, and each the lowest that a few starting spins led to. The other methods start from r²SCAN's electronic states, and only rVV10 has long-range dispersion. Nothing relaxes, so it's more than a desorption energy.", "eV": {"r²SCAN": 7.76, "r²SCAN+rVV10": 7.99, "PBEsol": 7.52, "RPBE": 6.24, "HSE06": 7.9}, "the_methods": "agree that it costs energy", "spread_eV": 1.75, "spread_%_of_r²SCAN's": 22.5, "moments_in_r²SCAN_μB": {"free SiO": 0, "the slab that is left": 0.0}}, "trials_in_r²SCAN": [{"kick_eV": 11.21, "outcome": "the Si turned back", "after_fs": 194, "steps_calculated": 140, "highest_rise_of_the_group's_centre_Å": 4.13, "gained_by_changes_of_spin_state_eV": 0.02, "drift_of_the_total_energy_%_of_the_kick": 2.2}, {"kick_eV": 14.01, "outcome": "the Si turned back", "after_fs": 223, "steps_calculated": 165, "highest_rise_of_the_group's_centre_Å": 5.56, "gained_by_changes_of_spin_state_eV": 0.03, "drift_of_the_total_energy_%_of_the_kick": 1.1}, {"kick_eV": 14.81, "outcome": "SiO leaves", "after_fs": 129, "steps_calculated": 95, "highest_rise_of_the_group's_centre_Å": 6.06, "kinetic_energy_along_the_normal_eV": 3.9, "binding_that_remains_eV": 0.08, "spare_eV": 3.7, "gained_by_changes_of_spin_state_eV": 0.02, "drift_of_the_total_energy_%_of_the_kick": 1.2}, {"kick_eV": 15.66, "outcome": "SiO leaves", "after_fs": 119, "steps_calculated": 92, "highest_rise_of_the_group's_centre_Å": 6.1, "kinetic_energy_along_the_normal_eV": 4.6, "binding_that_remains_eV": 0.04, "spare_eV": 4.43, "gained_by_changes_of_spin_state_eV": 0.03, "drift_of_the_total_energy_%_of_the_kick": 1.1}, {"kick_eV": 17.51, "outcome": "SiO leaves", "after_fs": 107, "steps_calculated": 89, "highest_rise_of_the_group's_centre_Å": 6.21, "kinetic_energy_along_the_normal_eV": 6.06, "binding_that_remains_eV": 0.06, "spare_eV": 5.87, "gained_by_changes_of_spin_state_eV": 0.02, "drift_of_the_total_energy_%_of_the_kick": 0.9}], "the_slowest_flight_that_left": {"about": "In r²SCAN, after the kick of 14.81 eV. The rise, the kinetic energy and the pull are along the normal, for the centre of mass of the kicked atoms with any ligands that hung on them, less any that have broken away. Their moment is that within the PAW spheres, which hold only part of it.", "columns": ["fs", "rise_Å", "kinetic_energy_eV", "the_cell's_potential_energy_eV", "pull_back_eV_per_Å", "moment_μB"], "rows": [[6.86, 0.53, 11.5, 2.47, 9.8, 0.0], [14.94, 1.04, 7.72, 4.15, 5.05, 0.0], [23.72, 1.52, 5.92, 5.34, 2.57, 0.15], [34.13, 2.02, 4.94, 7.18, 1.51, 0.17], [46.13, 2.56, 4.3, 7.26, 0.76, 0.08], [56.53, 3.01, 4.13, 8.63, 0.13, 0.09], [69.55, 3.56, 4.05, 9.08, 0.18, 0.4], [80.13, 4.0, 4.03, 8.68, -0.2, 0.36], [92.13, 4.51, 4.24, 8.81, -0.23, 0.22], [104.11, 5.03, 4.08, 9.12, 0.5, 0.26], [115.8, 5.51, 3.93, 8.41, 0.1, 0.03], [127.72, 6.01, 3.9, 8.41, 0.01, 0.01]], "hardest_pull_eV_per_Å": 9.8, "at_a_rise_of_Å": 0.53, "as_SiO_comes_clear": {"angle_from_the_normal_deg": 9, "kinetic_energy_of_its_sideways_motion_eV": 0.11, "kinetic_energy_of_its_rotation_and_vibration_eV": 0.64, "kinetic_energy_of_the_slab_eV": 1.75, "largest_move_of_an_atom_of_the_slab_Å": 1.76}}, "tests_of_the_method": {"The frozen removal energy in r²SCAN on a Γ-centred 3×3 mesh": {"eV": 7.8, "difference_eV": 0.04, "difference_%": 0.5}, "The whole search in PBEsol, on the slab relaxed in it at the same lattice": {"eV": 13.11, "difference_eV": -1.3, "difference_%": -9.1, "between_eV": [12.79, 13.42]}, "The whole search in RPBE, on the slab relaxed in it at the same lattice": {"eV": 12.24, "difference_eV": -2.17, "difference_%": -15.0, "between_eV": [12.24, 12.71]}}, "structure": {"about": "In Å, with atoms counted from 0.", "cell": [[11.067, 0.0, 0.0], [0.0, 11.067, 0.0], [0.0, 0.0, 25.4]], "symbols": ["Si", "Si", "Ge", "Si", "Ge", "Si", "Ge", "Ge", "Ge", "Si", "Ge", "Si", "Si", "Si", "Ge", "Ge", "H", "H", "H", "H", "H", "H", "H", "H", "H", "H", "H", "H", "H", "H", "H", "H", "Si", "Ge", "Ge", "Si", "Ge", "Si", "Si", "Ge", "Si", "Ge", "Si", "Ge", "Si", "Ge", "Ge", "Si", "Ge", "Si", "Si", "Ge", "Si", "Ge", "Ge", "Si", "Ge", "Si", "Si", "Ge", "Ge", "Ge", "Si", "Si", "Si", "Ge", "Si", "Ge", "Si", "Ge", "Si", "Ge", "H", "H", "H", "H", "H", "H", "H", "H", "O", "O", "O", "O"], "positions": [[8.3, 5.533, 2.959], [0.0, 8.3, 2.959], [8.3, 0.0, 2.959], [0.0, 2.767, 2.959], [2.767, 5.533, 2.959], [5.533, 8.3, 2.959], [2.767, 0.0, 2.959], [5.533, 2.767, 2.959], [9.683, 4.15, 4.343], [1.383, 6.917, 4.343], [9.683, 9.683, 4.343], [1.383, 1.383, 4.343], [4.15, 4.15, 4.343], [6.917, 6.917, 4.343], [4.15, 9.683, 4.343], [6.917, 1.383, 4.343], [7.483, 4.721, 2.046], [9.133, 6.326, 2.044], [0.831, 9.102, 2.049], [10.237, 7.505, 2.044], [7.467, 10.225, 2.018], [9.121, 0.841, 2.006], [10.257, 1.954, 2.036], [0.807, 3.582, 2.037], [3.584, 6.371, 2.0], [1.93, 4.685, 2.029], [6.342, 9.119, 2.042], [4.724, 7.488, 2.036], [1.928, 10.234, 2.017], [3.598, 0.842, 2.015], [6.372, 3.599, 2.017], [4.704, 1.916, 2.021], [0.045, 5.521, 5.703], [2.772, 8.247, 5.734], [11.088, 0.045, 5.782], [2.714, 2.801, 5.695], [5.522, 5.532, 5.712], [8.256, 8.314, 5.677], [5.529, 11.059, 5.722], [8.364, 2.729, 5.805], [1.345, 4.137, 7.147], [4.155, 6.899, 7.249], [1.418, 9.655, 7.044], [4.082, 1.359, 7.042], [6.922, 4.156, 7.027], [9.665, 6.926, 6.985], [6.899, 9.676, 7.153], [9.777, 1.41, 7.291], [2.701, 5.474, 8.653], [5.54, 8.314, 8.641], [2.838, 10.886, 8.403], [5.558, 2.762, 8.359], [8.151, 5.65, 8.287], [11.075, 8.323, 8.394], [8.352, 11.059, 8.607], [-0.115, 2.995, 8.659], [4.294, 4.102, 9.927], [6.911, 6.85, 9.833], [4.169, 9.728, 9.919], [6.901, 1.456, 9.916], [9.453, 4.422, 9.775], [1.276, 6.98, 9.988], [9.643, 9.502, 9.871], [1.655, 1.54, 10.725], [6.044, 5.123, 11.113], [8.675, 7.752, 11.116], [5.175, 0.414, 11.154], [7.755, 3.383, 11.162], [10.446, 6.086, 11.147], [2.461, 8.694, 11.283], [0.721, 10.217, 12.049], [3.703, 2.32, 11.445], [8.248, 8.237, 12.517], [5.615, -0.072, 12.493], [8.249, 3.059, 12.587], [10.74, 5.596, 12.522], [3.118, 8.036, 12.52], [0.284, 9.84, 13.41], [3.638, 2.776, 12.913], [5.651, 5.55, 12.485], [-0.544, 10.248, 11.032], [1.786, 0.532, 9.454], [1.153, 11.796, 12.054], [0.604, 2.613, 10.118]], "held_atoms": [0, 1, 2, 3, 4, 5, 6, 7, 8, 9, 10, 11, 12, 13, 14, 15, 16, 17, 18, 19, 20, 21, 22, 23, 24, 25, 26, 27, 28, 29, 30, 31], "kicked_atoms": [62, 80], "direction_of_the_kick": [0, 0, 1], "moves_of_over_0.2_Å_by_the_end_of_the_trial_at_14.81_eV": {"Ge 53": [-0.33, 0.33, 0.16], "Ge 54": [0.37, -0.35, 0.15], "Si 57": [0.18, 0.15, 0.18], "Ge 61": [-0.16, 0.19, 0.1], "Si 62": [0.34, 1.42, 6.13], "Ge 65": [-0.2, -0.64, 0.8], "Si 68": [-0.01, -0.21, 0.25], "Ge 69": [0.04, -0.02, 0.34], "Si 70": [0.43, 0.18, 0.69], "H 72": [-0.37, -0.77, 0.77], "H 75": [0.19, -0.45, 0.08], "H 76": [0.17, -0.3, 0.04], "H 77": [1.26, 1.0, 0.71], "O 80": [0.12, -0.51, 5.93], "O 81": [-0.09, -0.16, 0.16], "O 82": [-0.4, 0.08, 0.02]}}, "run_times": ["r²SCAN relaxation in VASP (84 atoms): 670 s on 32 vCPUs (AMD EPYC).", "single point in VASP (r²SCAN), 7 runs (82 to 84 atoms): 97 to 781 s each on 32 vCPUs (AMD EPYC).", "single points of a free atom or molecule in VASP, in several spin states (r²SCAN), 4 runs (2 atoms): 30 to 90 s each on 16 vCPUs (AMD EPYC, Intel Xeon).", "a leg of a r²SCAN trajectory in VASP, 16 runs (84 atoms): 671 to 5,085 s each on 32 vCPUs (AMD EPYC, Intel Xeon).", "PBEsol relaxation in VASP (84 atoms): 231 s on 32 vCPUs (AMD EPYC).", "a leg of a PBEsol trajectory in VASP, 8 runs (84 atoms): 727 to 4,595 s each on 32 vCPUs (AMD EPYC, Intel Xeon).", "single point in VASP (PBEsol), 2 runs (82 atoms): 231 to 291 s each on 32 vCPUs (Intel Xeon).", "single points of a free atom or molecule in VASP, in several spin states (PBEsol), 2 runs (2 atoms): 24 to 27 s each on 16 vCPUs (AMD EPYC, Intel Xeon).", "RPBE relaxation in VASP (84 atoms): 305 s on 32 vCPUs (AMD EPYC).", "a leg of a RPBE trajectory in VASP, 13 runs (84 atoms): 1,244 to 4,607 s each on 32 vCPUs (AMD EPYC, Intel Xeon).", "single point in VASP (RPBE), 3 runs (82 atoms): 201 to 437 s each on 32 vCPUs (AMD EPYC).", "single points of a free atom or molecule in VASP, in several spin states (RPBE), 3 runs (2 atoms): 28 to 65 s each on 16 vCPUs (AMD EPYC).", "single points in VASP (r²SCAN, r²SCAN+rVV10, PBEsol, RPBE), 2 runs (82 to 84 atoms): 255 to 633 s each on 32 vCPUs (AMD EPYC).", "single points of a free atom or molecule in VASP, in several spin states (r²SCAN, r²SCAN+rVV10, PBEsol, RPBE) (2 atoms): 53 s on 16 vCPUs (AMD EPYC).", "r²SCAN single point in VASP, with Bader's charges by critic2 (84 atoms): 148 s on 32 vCPUs (AMD EPYC).", "single points in VASP (r²SCAN, HSE06), 2 runs (82 to 84 atoms): 1,389 to 1,642 s each on 32 vCPUs (AMD EPYC, Intel Xeon).", "single points of a free atom or molecule in VASP, in several spin states (r²SCAN, HSE06) (2 atoms): 43 s on 16 vCPUs (AMD EPYC)."]}